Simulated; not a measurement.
{"material": "amorphous SiO₂/largely crystalline HfO₂ with an oxide layer of Cs, at 3.6×10¹⁴ cations/cm²", "family": "thinner and thicker dipole layers between amorphous silica and largely crystalline hafnia", "design": {"dopant": "Cs", "codopant": null, "share": 50, "cations": 4}, "added_cations_1e14_per_cm2": {"Cs": 3.63}, "method": "Learned potentials made this structure. NEP89 quenched the two films, and PET-MAD relaxed them, and then, with every mass set to 25 u, melted the middle of the stack at 5000 K, held it at 3200 K for 4.5 ps, cooled it to 1400 K in 9 ps and then to 100 K, and relaxed it. r²SCAN at 500 eV (PAW, Γ point, dipole correction) then relaxed it for up to 12 steps, towards 0.12 eV/Å. Atoms tagged 0 stayed where the potentials put them, and those tagged 2 moved as one body. The undoped stacks' and crystalline oxides' values were calculated beforehand in the DFT code, with the same PAW files. A threshold shift is the vacuum step of a blank, which is the same stack with a layer of HfO₂, less this stack's. The blank's layer has as many cations as this one. What HSE06 adds to the blank is taken from a blank with eight. No cell was tested for whether bonds still join the silica to the hafnia.", "check_against_measurements": "At this dose the method failed its check. With La, Al and Y, mean shifts from the blank were 0.165 V off, where predicting no shift gives 0.166, though the three came out in the measured order. From the stack with no layer, which wasn't the check's zero, they were 0.05 V off. The measured values were interpolated or scaled from other doses, and the other elements and quantities are unchecked at this one. No measured shift was compared for Cs.", "limits": "There is no silicon channel, gate metal or fixed charge, and the layer was put at the interface by hand. The potentials have no explicit long-range electrostatics. PET-MAD's energies favour large dipoles more than r²SCAN's do, so it probably exaggerates differences between layers. The slab's free faces can set its gap. The melt's height is fixed by an assumed volume for each oxide, which the added thickness mostly repeats.", "note": "This is one small glass. Its step scatters from glass to glass by 0.6 to 1.2 V, depending on the layer, so only the mean of many is a prediction. A state's shares are as the DFT code divides it among the atoms, and another division would give other shares.", "zero_of_the_shifts": "The blank only adds HfO₂ to HfO₂, which should shift nothing, yet its vacuum step lies 0.21 ± 0.05 V from that of the stack with no layer, for an unknown cause. So the zero of these shifts is unsure by about that much, and those from the blank were mostly more negative than the measured ones.", "threshold_shift_of_all_cells_V": {"mean": -1.535, "standard_error": 0.116, "cells": 126, "mean_from_the_stack_with_no_layer": -1.317}, "r2SCAN": {"vacuum_step_hafnia_less_silica_eV": 2.422, "slab_gap_eV": 1.671, "highest_filled_state_shares": {"O": 0.95, "Si": 0.0, "Hf": 0.05, "Cs": 0.0}, "lowest_empty_state_shares": {"O": 0.71, "Si": 0.27, "Hf": 0.0, "Cs": 0.02}, "threshold_shift_V": -3.115, "largest_force_left_eV_per_angstrom": 1.961, "dopants": {"Cs": {"effective_coordination_number": 6.19, "oxygen_bond_angstrom": 3.063, "share_of_its_oxygens_on_Si": 0.44, "share_of_its_oxygens_on_Hf": 0.56}}, "Si_O_Si_bridges": 48, "oxygens_on_one_Si": 0, "O_O_bonds": 0}, "structure_from_the_learned_potentials": {"cell_angstrom": [10.5, 10.5, 29.0], "elements": "O Si O O Si O O O O O O O Si Si O O Si Si O O Si O O O O O O Si Si O Si Si O Si Si Si O Si O O O Si Si O O O O O Si Si O O Si Si O O O O O O Si O O O O Si O O O O Si O O O O Hf O O Hf O O O O O O O Hf O O O O O O Hf O O O O Hf O O O Hf Hf O O Hf Hf O O O O O O O O Hf O Hf O Hf Hf O Hf O Hf O Hf O Hf Hf O Hf O O Hf O Hf Hf O O Hf O Hf Cs O O Cs Cs Cs", "tags": "111010100010011100000100100111111011000101011111000100100001010010110010122222112211112221212122112212111122211111121222122221212111212122211211111111", "positions_angstrom": [[2.486, 5.404, 10.485], [1.921, 8.146, 12.125], [10.225, 1.928, 11.294], [10.174, 3.996, 5.45], [5.994, 1.622, 12.003], [6.128, 1.006, 5.928], [5.671, 1.556, 10.426], [4.032, 7.667, 8.551], [0.287, 7.834, 7.766], [8.171, 8.088, 8.116], [5.282, 0.288, 12.654], [9.475, 1.37, 5.841], [5.433, 10.312, 6.822], [3.196, 4.134, 9.725], [9.804, 8.446, 10.1], [8.919, 10.166, 11.833], [9.619, 8.668, 8.516], [2.504, 10.096, 7.084], [2.319, 4.42, 5.828], [2.261, 8.677, 6.282], [0.765, 8.012, 6.222], [6.85, 7.042, 10.154], [1.303, 0.606, 6.711], [10.314, 9.224, 5.611], [8.35, 7.572, 12.194], [5.412, 8.695, 6.505], [7.575, 3.194, 5.752], [2.274, 5.245, 12.092], [4.666, 9.364, 12.096], [4.658, 4.108, 10.477], [6.81, 7.092, 11.759], [8.776, 1.158, 11.223], [10.228, 4.175, 10.05], [4.936, 7.294, 7.247], [5.083, 4.447, 12.015], [0.686, 3.206, 10.907], [6.409, 2.52, 8.054], [6.594, 1.3, 9.116], [6.242, 6.45, 7.694], [2.11, 2.916, 10.105], [8.523, 5.543, 8.674], [9.475, 8.665, 11.656], [10.264, 0.127, 6.495], [8.109, 1.167, 9.742], [1.174, 4.034, 12.262], [3.196, 8.98, 12.784], [6.271, 5.574, 12.197], [5.743, 8.175, 12.318], [9.132, 2.937, 6.158], [0.816, 5.0, 6.082], [6.099, 10.469, 8.305], [2.215, 8.075, 10.545], [6.217, 2.586, 6.429], [9.75, 4.507, 8.548], [1.849, 6.645, 12.758], [9.269, 3.171, 7.763], [0.504, 5.069, 7.68], [4.152, 6.164, 6.371], [0.719, 6.55, 5.518], [4.394, 9.464, 10.508], [3.755, 4.588, 6.601], [3.711, 4.888, 12.789], [2.544, 9.824, 8.676], [3.454, 4.271, 8.165], [0.412, 8.672, 12.44], [7.463, 6.754, 8.687], [5.472, 3.005, 12.685], [7.616, 1.742, 12.234], [3.888, 0.28, 6.681], [4.923, 3.544, 6.103], [3.316, 8.723, 9.541], [9.679, 10.195, 7.958], [1.215, 2.152, 17.799], [2.795, 2.41, 21.53], [0.07, 2.402, 21.725], [4.2, 7.652, 22.02], [2.828, 0.653, 23.481], [8.079, 0.654, 23.481], [0.061, 3.913, 17.892], [0.807, 5.96, 17.907], [0.063, 5.898, 21.729], [8.073, 4.153, 23.496], [3.607, 5.409, 17.75], [6.631, 4.171, 19.712], [3.926, 2.374, 17.88], [1.119, 9.361, 17.793], [9.446, 4.149, 22.02], [2.823, 4.15, 23.49], [0.389, 0.647, 23.54], [1.478, 4.061, 19.493], [2.787, 5.896, 21.533], [3.818, 9.774, 17.754], [8.037, 5.896, 21.535], [7.725, 5.919, 19.386], [8.046, 2.412, 21.534], [0.07, 9.397, 21.721], [6.67, 0.701, 19.684], [1.476, 0.567, 19.773], [1.537, 2.401, 23.112], [8.076, 7.65, 23.486], [9.133, 9.502, 17.937], [5.635, 7.656, 23.55], [6.784, 7.632, 17.113], [0.032, 0.56, 18.401], [6.445, 7.561, 15.283], [9.14, 4.301, 19.519], [4.199, 4.153, 22.02], [6.788, 2.404, 23.117], [5.316, 9.401, 21.728], [6.317, 5.716, 17.721], [9.207, 0.654, 19.943], [6.404, 2.435, 17.772], [9.219, 7.617, 19.924], [3.966, 4.097, 19.938], [3.85, 7.617, 19.871], [0.385, 7.65, 23.545], [5.117, 4.134, 18.291], [5.639, 0.653, 23.542], [9.451, 7.648, 22.017], [5.632, 4.153, 23.549], [7.746, 9.483, 19.434], [4.205, 0.655, 22.016], [2.824, 7.65, 23.487], [6.783, 5.902, 23.12], [5.32, 2.405, 21.727], [7.79, 2.457, 19.343], [5.313, 5.904, 21.734], [2.698, 9.292, 19.362], [2.794, 9.4, 21.532], [2.496, 5.891, 19.35], [10.404, 7.733, 18.297], [9.19, 2.191, 17.899], [1.536, 9.397, 23.112], [1.405, 7.665, 19.654], [8.046, 9.4, 21.533], [2.562, 2.344, 19.41], [0.382, 4.148, 23.546], [9.456, 0.649, 22.015], [6.786, 9.402, 23.114], [4.005, 0.659, 19.918], [6.748, 7.725, 19.384], [1.532, 5.897, 23.116], [8.621, 6.783, 17.53], [5.172, 0.669, 18.258], [2.425, 2.711, 15.261], [6.52, 9.666, 17.607], [0.02, 4.017, 16.002], [8.492, 5.334, 14.776], [8.004, 0.845, 15.547], [3.245, 7.545, 15.822]]}, "structure_after_r2SCAN": {"cell_angstrom": [10.5, 10.5, 29.0], "elements": "O Si O O Si O O O O O O O Si Si O O Si Si O O Si O O O O O O Si Si O Si Si O Si Si Si O Si O O O Si Si O O O O O Si Si O O Si Si O O O O O O Si O O O O Si O O O O Si O O O O Hf O O Hf O O O O O O O Hf O O O O O O Hf O O O O Hf O O O Hf Hf O O Hf Hf O O O O O O O O Hf O Hf O Hf Hf O Hf O Hf O Hf O Hf Hf O Hf O O Hf O Hf Hf O O Hf O Hf Cs O O Cs Cs Cs", "tags": "111010100010011100000100100111111011000101011111000100100001010010110010122222112211112221212122112212111122211111121222122221212111212122211211111111", "positions_angstrom": [[2.477, 5.378, 10.443], [1.928, 8.149, 12.112], [10.226, 1.918, 11.262], [10.174, 3.996, 5.45], [5.998, 1.586, 11.995], [6.128, 1.006, 5.928], [5.682, 1.524, 10.417], [4.032, 7.667, 8.551], [0.287, 7.834, 7.766], [8.171, 8.088, 8.116], [5.322, 0.239, 12.63], [9.475, 1.37, 5.841], [5.433, 10.312, 6.822], [3.174, 4.095, 9.71], [9.88, 8.46, 10.068], [8.918, 10.165, 11.72], [9.619, 8.668, 8.516], [2.504, 10.096, 7.084], [2.319, 4.42, 5.828], [2.261, 8.677, 6.282], [0.765, 8.012, 6.222], [6.966, 6.996, 10.227], [1.303, 0.606, 6.711], [10.314, 9.224, 5.611], [8.461, 7.577, 12.157], [5.412, 8.695, 6.505], [7.575, 3.194, 5.752], [2.265, 5.225, 12.055], [4.687, 9.323, 12.068], [4.614, 3.996, 10.445], [6.889, 7.012, 11.923], [8.776, 1.166, 11.172], [10.216, 4.169, 10.044], [4.936, 7.294, 7.247], [5.07, 4.378, 11.964], [0.682, 3.188, 10.879], [6.409, 2.52, 8.054], [6.594, 1.3, 9.116], [6.242, 6.45, 7.694], [2.076, 2.881, 10.04], [8.523, 5.543, 8.674], [9.518, 8.67, 11.612], [10.264, 0.127, 6.495], [8.122, 1.196, 9.688], [1.187, 4.004, 12.213], [3.211, 8.961, 12.757], [6.267, 5.452, 12.046], [5.729, 8.135, 12.286], [9.132, 2.937, 6.158], [0.816, 5.0, 6.082], [6.099, 10.469, 8.305], [2.223, 8.061, 10.53], [6.217, 2.586, 6.429], [9.75, 4.507, 8.548], [1.79, 6.624, 12.682], [9.269, 3.171, 7.763], [0.504, 5.069, 7.68], [4.152, 6.164, 6.371], [0.719, 6.55, 5.518], [4.392, 9.491, 10.485], [3.755, 4.588, 6.601], [3.71, 4.896, 12.718], [2.544, 9.824, 8.676], [3.454, 4.271, 8.165], [0.45, 8.754, 12.412], [7.463, 6.754, 8.687], [5.41, 2.938, 12.663], [7.622, 1.748, 12.178], [3.888, 0.28, 6.681], [4.923, 3.544, 6.103], [3.323, 8.719, 9.547], [9.679, 10.195, 7.958], [1.716, 1.241, 16.866], [3.286, 1.492, 20.583], [0.56, 1.484, 20.778], [4.69, 6.734, 21.074], [3.318, -0.265, 22.534], [8.569, -0.264, 22.535], [0.556, 3.006, 17.016], [1.308, 5.042, 17.0], [0.554, 4.98, 20.782], [8.564, 3.235, 22.549], [4.084, 4.471, 16.806], [7.122, 3.299, 18.725], [4.439, 1.473, 16.929], [1.625, 8.438, 16.855], [9.936, 3.231, 21.074], [3.314, 3.232, 22.544], [0.879, -0.271, 22.593], [1.98, 3.138, 18.581], [3.277, 4.978, 20.586], [4.286, 8.922, 16.82], [8.527, 4.978, 20.588], [8.226, 5.018, 18.427], [8.536, 1.494, 20.588], [0.56, 8.479, 20.775], [7.173, -0.212, 18.723], [1.98, -0.35, 18.838], [2.027, 1.483, 22.166], [8.566, 6.732, 22.539], [9.626, 8.582, 16.976], [6.125, 6.738, 22.603], [7.397, 6.734, 16.076], [0.543, -0.36, 17.477], [7.173, 6.77, 14.158], [9.633, 3.398, 18.581], [4.69, 3.235, 21.073], [7.278, 1.486, 22.17], [5.806, 8.483, 20.782], [6.808, 4.85, 16.663], [9.706, -0.291, 18.999], [6.919, 1.535, 16.822], [9.703, 6.693, 18.963], [4.472, 3.179, 18.984], [4.345, 6.708, 18.907], [0.875, 6.732, 22.598], [5.613, 3.239, 17.322], [6.13, -0.265, 22.596], [9.942, 6.73, 21.071], [6.122, 3.235, 22.602], [8.247, 8.573, 18.489], [4.695, -0.263, 21.07], [3.314, 6.732, 22.541], [7.274, 4.984, 22.174], [5.811, 1.487, 20.781], [8.277, 1.562, 18.416], [5.803, 4.986, 20.787], [3.197, 8.373, 18.442], [3.284, 8.482, 20.585], [2.996, 4.979, 18.428], [10.917, 6.814, 17.358], [9.705, 1.283, 17.011], [2.026, 8.479, 22.166], [1.891, 6.76, 18.731], [8.536, 8.482, 20.586], [3.072, 1.433, 18.477], [0.872, 3.23, 22.6], [9.946, -0.269, 21.068], [7.276, 8.484, 22.168], [4.514, -0.241, 18.971], [7.264, 6.816, 18.319], [2.022, 4.979, 22.17], [9.16, 5.852, 16.538], [5.678, -0.228, 17.317], [2.91, 1.878, 14.375], [6.995, 8.729, 16.629], [0.466, 3.125, 15.13], [8.926, 4.217, 13.798], [8.507, -0.037, 14.799], [3.93, 6.693, 15.108]]}, "run_times": ["melt and quench of 2 cells with the learned potential PET-MAD, 64 runs (150 atoms): 2,106 to 4,467 s each on 4 vCPUs (AMD EPYC, Intel Xeon).", "r²SCAN relaxation, 127 runs (150 atoms): 109 to 1,030 s each on 16 vCPUs (AMD EPYC, Intel Xeon).", "HSE06 single point, 4 runs (150 atoms): 405 to 669 s each on 16 vCPUs (AMD EPYC, Intel Xeon)."]}